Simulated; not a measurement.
{"formula": "Cr4O(PO4)2", "space_group": "P2_1/c", "property": "magnetic ground state among collinear orders", "method": {"name": "r²SCAN+U (U = 1 eV on Cr)", "program": "dft", "known_error": "On oxides and halides with a U in our tests, it told rightly whether a magnet has a net moment or is an antiferromagnet in 158 of 184, missed measured ordered moments by 0.3 μB on average, and gave an order to 10 of 11 that really have none. Its competing phases and elements may have used any of our builds. Put on one zero, their energies agreed within 0.13 meV per atom in nine of ten, but about one magnetic run in fifty ended in another state."}, "notes": ["The moments are spins alone, and a site's is that within a sphere whose radius is about 0.4 of its atom's shortest bond.", "A label such as Cr1 counts that element's sites, in the structure's order.", "In our tests on oxides, the gap in r²SCAN with a U missed measured ones by 0.5 eV on average, and was about as often too wide as too narrow."], "caution": "Some of these results are doubtful; see the notes after them.", "structure": {"cell": {"a": 6.38, "b": 11.951, "c": 9.461, "beta": 105.73}, "sites": [["Cr", "4e", 0.0413, 0.1369, 0.3162], ["Cr", "4e", 0.2838, 0.1104, 0.7537], ["Cr", "4e", 0.311, 0.5997, 0.453], ["Cr", "4e", 0.4176, 0.6116, 0.1005], ["P", "4e", 0.2144, 0.1787, 0.0863], ["P", "4e", 0.2546, 0.6197, 0.8055], ["O", "4e", 0.0192, 0.1062, 0.1003], ["O", "4e", 0.0193, 0.6475, 0.7305], ["O", "4e", 0.1436, 0.2075, 0.5182], ["O", "4e", 0.2527, 0.5571, 0.2368], ["O", "4e", 0.275, 0.5151, 0.908], ["O", "4e", 0.3313, 0.2043, 0.2546], ["O", "4e", 0.3578, 0.1096, 0.0146], ["O", "4e", 0.3712, 0.7101, 0.9153], ["O", "4e", 0.3801, 0.6025, 0.6874]], "relaxed_in": "r²SCAN+U (U = 1 eV on Cr)", "starting_structure": "a calculated one from the Materials Project"}, "values": {"magnetic_order": "antiferromagnetic", "kind_of_order_is_decided_in_this_method": true, "net_moment_μB_per_formula_unit": 0.0, "site_moments_μB": {"Cr1": [3.1, -3.1], "Cr2": [3.1, -3.1], "Cr3": [3.12, -3.12], "Cr4": [3.04, -3.04]}, "list_of_orders": [{"order": "the ground state's order (spins opposed in all of the Cr1–Cr3 pairs at 2.98 Å, none of the Cr2–Cr3 pairs at 3.25 Å, all of the Cr1–Cr2 pairs at 3.51 Å, none at 3.55 Å and none of the Cr1–Cr4 pairs at 4.31 Å)", "energy_meV_per_magnetic_atom": -29}, {"order": "spins opposed in all of the Cr1–Cr3 pairs at 2.98 Å, none of the Cr2–Cr3 pairs at 3.25 Å, none of the Cr1–Cr2 pairs at 3.51 Å, none at 3.55 Å and none of the Cr1–Cr4 pairs at 4.31 Å", "energy_meV_per_magnetic_atom": -29}, {"order": "spins opposed in all of the Cr1–Cr3 pairs at 2.98 Å, all of the Cr2–Cr3 pairs at 3.25 Å, none of the Cr1–Cr2 pairs at 3.51 Å, none at 3.55 Å and none of the Cr1–Cr4 pairs at 4.31 Å", "energy_meV_per_magnetic_atom": -28}, {"order": "spins opposed in all of the Cr1–Cr3 pairs at 2.98 Å, all of the Cr2–Cr3 pairs at 3.25 Å, all of the Cr1–Cr2 pairs at 3.51 Å, none at 3.55 Å and all of the Cr1–Cr4 pairs at 4.31 Å", "energy_meV_per_magnetic_atom": -27}, {"order": "parallel spins", "energy_meV_per_magnetic_atom": 0}]}, "ground_state": {"method": "r²SCAN+U", "program": "dft", "energy_above_hull_meV_per_atom": 138}, "notes_on_the_results": {"notes": ["By their coarse meshes of k-points, the list's energies can be several meV off.", "Spins are opposed in all of the Cr1–Cr3 pairs at 2.94 Å and in all of the Cr2–Cr3 pairs at 3.12 Å. The pairs that O bridges at over 140° are Cr–O–Cr at 4.28 Å (144°), all parallel.", "No state is clearly lower than this one, of those found from 73 collinear starts. The list's distances and energies, per Cr, are from rougher runs with fewer k-points, on the structure relaxed from parallel spins. With the two compared states relaxed and with the full k-points, this state lies 34 meV per Cr below parallel spins. The list leaves out further states, from −27 up.", "The electrons with a U may settle in several states, and this is the lowest that a search found in this cell."]}}